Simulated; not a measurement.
{"formula": "Tl3(CO3)F", "space_group": "P6_3/m", "property": "infrared spectrum", "method": {"name": "r²SCAN, from the harmonic vibrations at Γ and the Born charges", "program": "dft", "known_error": "In our tests of r²SCAN on 200 measured infrared and Raman lines of 41 crystals, half of the frequencies were within 1.6% and nine in ten within 7%, soft ones worst, but no intensity was compared with a measurement."}, "notes": ["By symmetry, the optical modes are 4Ag + 2E1g + 5E2g, seen in Raman spectra alone; 3Au + 5E1u, seen in infrared spectra alone; and 3Bg + 5Bu + 3E2u, seen in neither.", "Only a few kinds of bond are examined in naming a mode's motion, so it may also stretch others.", "An imaginary frequency means that in r²SCAN the crystal would distort along that vibration.", "The lines are at their harmonic, transverse frequencies, and a negative one is imaginary. Stability away from Γ wasn't calculated. Intensities are areas, averaged over directions and for a mole of the formula as it's written. A relative one has the largest as 100, and is null where symmetry forbids the line. Brackets give the direction of the field that is absorbed. Only the main shares of the kinetic energy are given.", "The values leave out spin–orbit coupling.", "The remaining notes are on the crystal's structure and ground state.", "The gap in r²SCAN is typically 20 to 30% too narrow, by our tests.", "With spin–orbit coupling a gap in r²SCAN is usually too narrow, so it needn't be nearer the real one than the gap without."], "structure": {"cell": {"a": 7.516, "c": 6.011}, "sites": [["Tl", "6h", 0.3367, 0.0848, 0.25], ["C", "2c", "1/3", "2/3", 0.25], ["O", "6h", 0.1732, 0.6879, 0.25], ["F", "2b", 0, 0, 0]], "relaxed_in": "r²SCAN", "starting_structure": "a calculated one from the Materials Project"}, "values": {"infrared_active_lines": 8, "strongest_line_cm-1": null, "as_calculated_for_the_unstable_structure": {"strongest_line_cm-1": 1378, "its_intensity_km_per_mol": 3408, "total_intensity_km_per_mol": 5062, "highest_polar_longitudinal_frequency_cm-1": 1426, "lines": [{"frequency_cm-1": -51, "symmetry": "E2u", "relative_intensity": null, "raman_active": false, "kinetic_energy": "O 81%", "motion": "turns CO₃ groups"}, {"frequency_cm-1": -36, "symmetry": "Bg", "relative_intensity": null, "raman_active": false, "kinetic_energy": "O 78%, C 19%", "motion": "shifts CO₃ groups"}, {"frequency_cm-1": 24, "symmetry": "E1g", "relative_intensity": null, "raman_active": true, "kinetic_energy": "Tl 69%, O 31%"}, {"frequency_cm-1": 30, "symmetry": "E2g", "relative_intensity": null, "raman_active": true, "kinetic_energy": "Tl 90%"}, {"frequency_cm-1": 45, "symmetry": "E2g", "relative_intensity": null, "raman_active": true, "kinetic_energy": "Tl 86%"}, {"frequency_cm-1": 47, "symmetry": "E1u (⊥ c)", "relative_intensity": 2, "raman_active": false, "kinetic_energy": "Tl 93%"}, {"frequency_cm-1": 48, "symmetry": "Bu", "relative_intensity": null, "raman_active": false, "kinetic_energy": "Tl 100%"}, {"frequency_cm-1": 51, "symmetry": "E2u", "relative_intensity": null, "raman_active": false, "kinetic_energy": "Tl 93%"}, {"frequency_cm-1": 52, "symmetry": "Ag", "relative_intensity": null, "raman_active": true, "kinetic_energy": "Tl 98%"}, {"frequency_cm-1": 52, "symmetry": "E1g", "relative_intensity": null, "raman_active": true, "kinetic_energy": "O 69%, Tl 31%", "motion": "turns CO₃ groups"}, {"frequency_cm-1": 65, "symmetry": "Bu", "relative_intensity": null, "raman_active": false, "kinetic_energy": "Tl 94%"}, {"frequency_cm-1": 67, "symmetry": "Bg", "relative_intensity": null, "raman_active": false, "kinetic_energy": "Tl 97%"}, {"frequency_cm-1": 67, "symmetry": "Au (∥ c)", "relative_intensity": 8, "raman_active": false, "kinetic_energy": "O 65%, C 16%", "motion": "shifts CO₃ groups"}, {"frequency_cm-1": 81, "symmetry": "Ag", "relative_intensity": null, "raman_active": true, "kinetic_energy": "Tl 100%"}, {"frequency_cm-1": 114, "symmetry": "E1u (⊥ c)", "relative_intensity": 22, "raman_active": false, "kinetic_energy": "O 50%, F 27%", "motion": "shifts CO₃ groups"}, {"frequency_cm-1": 119, "symmetry": "Au (∥ c)", "relative_intensity": 2, "raman_active": false, "kinetic_energy": "F 90%"}, {"frequency_cm-1": 122, "symmetry": "E2g", "relative_intensity": null, "raman_active": true, "kinetic_energy": "O 62%, Tl 24%", "motion": "shifts CO₃ groups"}, {"frequency_cm-1": 123, "symmetry": "E2u", "relative_intensity": null, "raman_active": false, "kinetic_energy": "F 88%"}, {"frequency_cm-1": 159, "symmetry": "E1u (⊥ c)", "relative_intensity": 11, "raman_active": false, "kinetic_energy": "F 70%, O 19%"}, {"frequency_cm-1": 175, "symmetry": "Bu", "relative_intensity": null, "raman_active": false, "kinetic_energy": "O 89%", "motion": "turns CO₃ groups"}, {"frequency_cm-1": 184, "symmetry": "Ag", "relative_intensity": null, "raman_active": true, "kinetic_energy": "O 97%", "motion": "turns CO₃ groups"}, {"frequency_cm-1": 219, "symmetry": "Bu", "relative_intensity": null, "raman_active": false, "kinetic_energy": "F 95%"}, {"frequency_cm-1": 685, "symmetry": "E2g", "relative_intensity": null, "raman_active": true, "kinetic_energy": "O 93%", "motion": "bends CO₃ groups"}, {"frequency_cm-1": 686, "symmetry": "E1u (⊥ c)", "relative_intensity": 4, "raman_active": false, "kinetic_energy": "O 93%", "motion": "bends CO₃ groups"}, {"frequency_cm-1": 841, "symmetry": "Bg", "relative_intensity": null, "raman_active": false, "kinetic_energy": "C 80%, O 20%", "motion": "bends CO₃ groups"}, {"frequency_cm-1": 841, "symmetry": "Au (∥ c)", "relative_intensity": 0, "raman_active": false, "kinetic_energy": "C 80%, O 20%", "motion": "bends CO₃ groups"}, {"frequency_cm-1": 1057, "symmetry": "Bu", "relative_intensity": null, "raman_active": false, "kinetic_energy": "O 100%", "motion": "stretches C–O symmetrically"}, {"frequency_cm-1": 1057, "symmetry": "Ag", "relative_intensity": null, "raman_active": true, "kinetic_energy": "O 100%", "motion": "stretches C–O symmetrically"}, {"frequency_cm-1": 1377, "symmetry": "E2g", "relative_intensity": null, "raman_active": true, "kinetic_energy": "C 74%, O 26%", "motion": "stretches C–O antisymmetrically"}, {"frequency_cm-1": 1378, "symmetry": "E1u (⊥ c)", "relative_intensity": 100, "raman_active": false, "kinetic_energy": "C 74%, O 26%", "motion": "stretches C–O antisymmetrically"}]}}, "ground_state": {"method": "r²SCAN", "program": "dft", "energy_above_hull_meV_per_atom": 6, "magnetic_order": "none"}, "notes_on_the_results": {"notes": ["No line or strength counts as a value, since the structure is unstable.", "The Born charges, as means over directions and each element's atoms, are 1.88 for Tl, 2.17 for C, −1.98 for O and −1.88 for F. A line's dipole needn't follow from the mean Born charges, since their principal values run from 1.56 to 2.31 for Tl, from −0.12 to 3.32 for C and from −2.97 to −0.96 for O.", "The remaining notes are on the crystal's structure and ground state.", "The crystal's relaxation began in space group P2_1/m with 16 atoms in the primitive cell, and ended within 0.03 Å of the higher symmetry of space group P6_3/m."]}, "run_times": {"this_property": ["r²SCAN DFPT Γ-point phonons, permittivity and Born charges with their ground state (16 atoms, 36 k-points, further k-points of its own for the field's response): 56 s on 16 vCPUs (AMD EPYC)."]}}